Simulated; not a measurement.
{"formula": "SrSbS3", "space_group": "C2/m", "property": "effective masses", "method": {"name": "r²SCAN+rVV10 without spin–orbit coupling or phonons, as the bare bands' conductivity masses, averaged over each edge's carriers at 300 K", "program": "The DFT code and BoltzTraP2 26.3.1", "known_error": "In our tests against HSE06 with spin–orbit coupling, r²SCAN's mean masses were 8% off for the electrons of 12 semiconductors and 13% off for the holes of nine, which were mostly too light."}, "notes": ["A carrier's mass is the harmonic mean over directions.", "The distance to the next band is the least at one k-point, among the states within 0.1 eV of the edge.", "Spin–orbit coupling on its heavy atoms can change the masses markedly.", "Coordinates of k are in the reciprocal axes of the conventional cell.", "The remaining notes are on the crystal's structure and ground state.", "Without spin–orbit coupling, a narrow gap in r²SCAN+rVV10 of a compound of Sb, Te, Hg or Tl can be too wide as well as too narrow."], "values": {"electron_mass_mₑ": 0.16, "electron_masses_by_direction_mₑ": {"along b": 0.055, "along a": 2.1, "normal to the ab plane": 3.4}, "electron_density_of_states_mass_mₑ": 1.1, "effective_density_of_conduction_states_at_300_K_per_cm3": 2.9e+19, "conduction_bottom_at": "near k = (0.95, 0.47, −0.49)", "distance_to_the_next_conduction_band_eV": 0.46, "hole_mass_mₑ": 0.2, "hole_masses_by_direction_mₑ": {"along b": 0.075, "at 2° from a": 0.69, "at 2° from the normal to the ab plane": 3.1}, "hole_density_of_states_mass_mₑ": 1.2, "effective_density_of_valence_states_at_300_K_per_cm3": 3.3e+19, "valence_top_at": "near k = (0.02, 0.56, −0.13)", "distance_to_the_next_valence_band_eV": 0.82}, "structure": {"cell": {"a": 14.669, "b": 5.394, "c": 7.348, "beta": 112.32}, "sites": [["Sr", "4i", 0.1149, 0, 0.3232], ["Sb", "4i", 0.341, 0, 0.106], ["S", "4i", 0.1359, 0, 0.9162], ["S", "4i", 0.3333, 0, 0.4289], ["S", "4i", 0.4643, 0, 0.8454]], "relaxed_in": "r²SCAN+rVV10", "starting_structure": "a calculated one from the Alexandria database"}, "ground_state": {"method": "r²SCAN+rVV10", "program": "dft", "energy_above_hull_meV_per_atom": 155, "magnetic_order": "none"}, "run_times": {"this_property": ["r²SCAN+rVV10 single point with band energies, 6 runs (10 atoms, 100 k-points): from 5 s (bands at 70 k-points) to 18 s (bands at 320 k-points) on 16 vCPUs, summing to 63 s.", "r²SCAN+rVV10 single point with band energies (10 atoms, 100 k-points, bands at 2 k-points): 21 s on 4 vCPUs (Intel Xeon).", "BoltzTraP2, band interpolation and Boltzmann transport (10 atoms, 3 bands, 530 irreducible k-points): 35 s on 4 vCPUs (AMD EPYC).", "Together these used 21 vCPU-minutes."]}}